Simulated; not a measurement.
{"formula": "BaFe12O19", "space_group": "P6_3/mmc", "property": "relaxed structure and ground state", "method": {"name": "PBE+U (U = 3.5 eV on Fe)", "program": "dft", "in_general": "The crystal is relaxed with density functional theory in a plane-wave PAW code, using PBE+U, with spin. That is PBE, a GGA functional, with Dudarev's U of 2.4 eV on V, 2.8 eV on Cr, 3.9 eV on Mn, 3.5 eV on Fe, 3.32 eV on Co, 6.2 eV on Ni, 4.38 eV on Mo and 6.2 eV on W. DFT starts from a learned potential's guess (PET-MAD or PET-OMat) where that lies near the starting structure, and from the starting structure too where the guess goes far. A few collinear magnetic orders are tried wherever a moment survives, and the relaxation keeps the starting symmetry unless such an order, or an order of the orbitals, lowers it. All this is at 0 K, for perfectly ordered crystals, without zero-point energy, spin–orbit coupling or long-range dispersion forces. Each U acts on the metal's d orbitals, made orthogonal to its neighbours' orbitals. The values are those that Wang et al. use (2021, Sci. Rep. 11, 15496), but we refitted V's, Cr's and Fe's to measured enthalpies, since theirs act on other orbitals and are too strong on these. With a U the d electrons can settle in several states. So where a magnetic ion's electrons have a choice of orbitals, or a magnet has little or no gap, the DFT code searches for the lowest state within the cell. Where its orbitals have less symmetry than the crystal, the atoms are free to follow.", "caveats": ["The reference energies of O₂, F₂, Cl₂ and each metal with a U, and most values of U, were fitted to measured formation enthalpies, which may have included this crystal's."]}, "structure": {"cell": {"a": 5.967, "c": 23.459}, "sites": [["Ba", "2c", "1/3", "2/3", 0.25], ["Fe", "2a", 0, 0, 0], ["Fe", "2b", 0, 0, 0.25], ["Fe", "4f", "1/3", "2/3", 0.5268], ["Fe", "4f", "1/3", "2/3", 0.6901], ["Fe", "12k", 0.1687, 0.3374, 0.1083], ["O", "4e", 0, 0, 0.1509], ["O", "4f", "1/3", "2/3", 0.0551], ["O", "6h", 0.8184, 0.6368, 0.25], ["O", "12k", 0.1573, 0.3146, 0.5519], ["O", "12k", 0.4975, -0.005, 0.1497]], "relaxed_in": "PBE+U (U = 3.5 eV on Fe)", "starting_structure": "a measured one from the Crystallography Open Database", "before_relaxation": {"space_group": "P6_3/mmc", "cell": {"a": 5.865, "c": 23.099}, "sites": [["Ba", "2c", "1/3", "2/3", 0.25], ["Fe", "2a", 0, 0, 0], ["Fe", "2b", 0, 0, 0.25], ["Fe", "4f", "1/3", "2/3", 0.528], ["Fe", "4f", "1/3", "2/3", 0.6897], ["Fe", "12k", 0.1666, 0.3332, 0.1083], ["O", "4e", 0, 0, 0.1519], ["O", "4f", "1/3", "2/3", 0.0555], ["O", "6h", 0.812, 0.624, 0.25], ["O", "12k", 0.159, 0.318, 0.5523], ["O", "12k", 0.5, 0, 0.1493]]}}, "values": {"volume_Å3_per_atom": 11.3, "density_g_per_cm3": 5.1, "formation_energy_eV_per_atom": -1.761, "band_gap_eV": 1.3, "least_direct_gap_eV": 1.69, "magnetic_order": "ferrimagnetic", "net_spin_moment_μB_per_formula_unit": 20.0, "largest_atomic_spin_moment_μB": 3.86}, "measured": ["Measured at an unlisted temperature: a = 5.865 Å and c = 23.099 Å (Collomb et al., Journal of Magnetism and Magnetic Materials, 1986; COD 1008328). The relaxed volume is 5.1% larger. In the measured cell, the relaxed fractional coordinates put every atom within 0.07 Å of its measured place."], "notes_on_the_results": {"notes": ["Relaxed BaFe₁₂O₁₉: space group P6_3/mmc, 64 atoms in the primitive cell, 11.30 Å³ per atom, 5.10 g/cm³", "Neighbours: Ba has 12 O (6 at 2.90 and 6 at 2.99 Å) [BaO₁₂ anticuboctahedron]. Fe1, Fe4 and Fe5 have 6 O at 1.96 to 2.14 Å [FeO₆ octahedron, angles 80 to 99°]. Fe2 has 5 O (3 at 1.88 and 2 at 2.33 Å) [distorted FeO₅ trigonal bipyramid]. Fe3 has 4 O (3 at 1.91 and 1 at 1.92 Å) [FeO₄ tetrahedron]. O1 has 4 Fe (3 at 2.01 and 1 at 2.33 Å). O2 and O4 have 4 Fe at 1.91 to 2.14 Å. O3 has 3 Fe (1 at 1.88 and 2 at 2.10 Å) and 2 Ba at 2.99 Å. O5 has 3 Fe (2 at 1.96 and 1 at 1.99 Å) and 1 Ba at 2.90 Å. The shortest Fe–Fe distance is 2.81 Å and Ba–Fe 3.44 Å.", "Formation energy: −1.761 eV per atom, from bcc Ba (space group Im-3m), Fe's fitted energy and O₂'s fitted energy.", "Magnetism: ferrimagnetic, with a net moment of 20.00 μB per formula unit (μ₀M = 0.644 T). Spins are parallel out to 3.08 Å, and opposed in all of the Fe1–Fe3 pairs at 3.50 Å and in all of the Fe3–Fe5 pairs at 3.54 Å. The moments within atomic spheres, whose radii are about 0.4 of each atom's shortest bond and so grow with it, are Fe1 3.86, Fe2 3.61, Fe3 −3.63, Fe4 −3.79, Fe5 3.81, O1 0.38, O2 0.10, O3 0.04, O4 0.09, O5 0.18 μB.", "This is the lowest state found from 87 collinear starts. On the structure relaxed from parallel spins, rougher runs with fewer k-points give the states these energies in meV per Fe, by the share of pairs that are opposed: this order (none of Fe4–Fe4 at 2.82 Å, none of Fe1–Fe5 at 3.10 Å, all of Fe1–Fe3 at 3.54 Å, all of Fe4–Fe5 at 3.57 Å and all of Fe2–Fe4 at 3.75 Å), −267; all of Fe4–Fe4 at 2.82 Å, none of Fe1–Fe5 at 3.10 Å, all of Fe1–Fe3 at 3.54 Å, all of Fe4–Fe5 at 3.57 Å and half of Fe2–Fe4 at 3.75 Å, −250; none of Fe4–Fe4 at 2.82 Å, none of Fe1–Fe5 at 3.10 Å, all of Fe1–Fe3 at 3.54 Å, all of Fe4–Fe5 at 3.57 Å and none of Fe2–Fe4 at 3.75 Å, −235; parallel, 0. With each relaxed and with the full k-points, this state lies 279 meV per Fe below parallel spins. The list leaves out further states, from −233 up.", "Occupations of the d shells' natural orbitals, out of 1 for each spin, with U = 3.5 eV on Fe: Fe1, majority 1.00 × 3, 0.98 × 2 and minority 0.30 × 2, 0.09 × 3; Fe2, majority 1.00 × 2, 0.99 × 3 and minority 0.26 × 2, 0.19, 0.14 × 2; Fe3, majority 0.99 × 5 and minority 0.23 × 3, 0.15 × 2; Fe4, majority 1.00 × 3, 0.98 × 2 and minority 0.29 × 2, 0.11 × 3. Other sites are left out.", "Band gap (PBE+U): 1.30 eV, from the top of the valence bands at a point near k = (0.07, 0, 0) in the majority spin to the bottom of the conduction bands at Γ in the other. At their nearest, the two edges' k-points lie 0.08 Å⁻¹ apart. The least direct gap within one spin is 1.69 eV, at a point near k = (0.07, 0, 0). Here k is in the reciprocal axes of the conventional cell."]}, "run_times": {"this_calculation": ["The learned potential PET-OMat, first guess at the structure, which DFT may not use (64 atoms): 13 s on 4 vCPUs (Intel Xeon).", "PBE+U single point, 3 runs (64 atoms): from 34 s (32 k-points, light settings) to 52 s (16 k-points, spin-polarised) on 4 vCPUs (AMD EPYC), summing to 2.1 min.", "PBE+U single point, 88 runs (spin-polarised): from 12 s (64 atoms, 32 k-points, light settings) to 3.7 min (128 atoms, 16 k-points, light settings) on 16 vCPUs, summing to 58 min.", "PBE+U relaxation, 2 runs (64 atoms, spin-polarised): 49 s (16 k-points, 7 steps) and 68 s (50 k-points, 6 steps) on 16 vCPUs (AMD EPYC).", "PBE+U single point with band energies, 3 runs (64 atoms, 98 k-points, spin-polarised): from 54 s (bands at 3 k-points) to 67 s (bands at 28 k-points) on 16 vCPUs, summing to 3.0 min.", "Together these used 17 vCPU-hours."]}}